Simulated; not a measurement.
{"formula": "C14H12BBrF4O2", "space_group": "P-1", "property": "Bader charges", "method": {"name": "r²SCAN+rVV10, with Bader's analysis of the density", "program": "our DFT code", "known_error": "In our tests on over 100 crystals, our DFT code's and VASP's mean charges of an element differed by 0.01 e in the median, and by about 0.3 e at most, in perchlorates, where our DFT code's match a calculation with all the electrons."}, "notes": ["Sites are numbered by element in the order of the structure's list, and are given only where an element's atoms differ by 0.05 e or more.", "A Bader charge is not an oxidation state: in a salt it's usually smaller, and in an alloy it also counts how the atoms share the space.", "Our own script averages the atoms' charges, and gives any maximum of the density on a bond between two like atoms of a non-metal or metalloid to those atoms.", "The remaining notes are on the crystal's structure and ground state.", "In a crystal of molecules, the gap in r²SCAN+rVV10 was typically 35 to 45% narrower than by G₀W₀ in our tests."], "structure": {"cell": {"a": 7.96, "b": 9.83, "c": 10.016, "alpha": 88.87, "beta": 72.57, "gamma": 67.4}, "sites": [["C", "2i", 0.032, 0.3326, 0.1408], ["C", "2i", 0.053, 0.4584, 0.69], ["C", "2i", 0.0762, 0.5821, 0.7319], ["C", "2i", 0.0919, 0.5775, 0.2186], ["C", "2i", 0.1758, 0.9304, 0.7264], ["C", "2i", 0.1735, 0.3717, 0.0512], ["C", "2i", 0.183, 0.0253, 0.8242], ["C", "2i", 0.1705, 0.3733, 0.5508], ["C", "2i", 0.2043, 0.4926, 0.0908], ["C", "2i", 0.2735, 0.7801, 0.7287], ["C", "2i", 0.2798, 0.9683, 0.9206], ["C", "2i", 0.2724, 0.1504, 0.4083], ["C", "2i", 0.3755, 0.7189, 0.8203], ["C", "2i", 0.3744, 0.8162, 0.9195], ["H", "2i", 0.0082, 0.2381, 0.1108], ["H", "2i", 0.0965, 0.9732, 0.6534], ["H", "2i", 0.1179, 0.6696, 0.252], ["H", "2i", 0.1117, 0.1439, 0.8238], ["H", "2i", 0.2609, 0.3061, 0.9507], ["H", "2i", 0.21, 0.0704, 0.4053], ["H", "2i", 0.2699, 0.2151, 0.319], ["H", "2i", 0.2859, 0.0415, 0.9967], ["H", "2i", 0.3176, 0.5199, 0.0215], ["H", "2i", 0.4193, 0.095, 0.4103], ["H", "2i", 0.4478, 0.774, 0.9959], ["H", "2i", 0.4528, 0.6001, 0.8134], ["B", "2i", 0.4013, 0.7828, 0.2862], ["O", "2i", 0.1562, 0.2451, 0.5386], ["O", "2i", 0.266, 0.4207, 0.458], ["Br", "2i", 0.2652, 0.642, 0.5994], ["F", "2i", 0.2006, 0.8395, 0.341], ["F", "2i", 0.4692, 0.6421, 0.2117], ["F", "2i", 0.4585, 0.878, 0.1959], ["F", "2i", 0.4785, 0.7683, 0.3977]], "relaxed_in": "r²SCAN+rVV10", "starting_structure": "a measured one from the Crystallography Open Database"}, "values": {"mean_charges_e": {"C": 0.12, "H": 0.1, "B": 2.51, "O": -1.18, "Br": 0.41, "F": -0.87}, "charges_of_unlike_sites_e": {"C1": 0.02, "C2": 0.04, "C3": -0.18, "C4": -0.01, "C5": 0.01, "C6": -0.02, "C7": -0.01, "C8": 1.68, "C9": -0.01, "C10": -0.19, "C11": -0.01, "C12": 0.4, "C13": 0.01, "C14": -0.02, "H1": 0.1, "H2": 0.13, "H3": 0.14, "H4": 0.07, "H5": 0.11, "H6": 0.09, "H7": 0.07, "H8": 0.07, "H9": 0.08, "H10": 0.08, "H11": 0.11, "H12": 0.13, "O1": -1.15, "O2": -1.21}, "mean_basin_volumes_Å3": {"C": 10.5, "H": 6.1, "B": 1.0, "O": 14.9, "Br": 24.1, "F": 16.1}}, "ground_state": {"method": "r²SCAN+rVV10", "program": "our DFT code", "energy_above_hull_meV_per_atom": 224, "magnetic_order": "none"}, "notes_on_the_results": {"notes": ["The remaining notes are on the crystal's structure and ground state.", "Its volume ends 6% smaller than in the measured structure from which it began. The calculation leaves out thermal and zero-point expansion."]}, "run_times": {"this_property": ["Our DFT code, r²SCAN+rVV10 single point with Bader charges (68 atoms, 60 k-points): 35 s on 16 vCPUs (AMD EPYC)."]}}